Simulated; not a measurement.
{"formula": "Fe3Co7", "space_group": "C2/m", "property": "magnetic ground state among collinear orders", "method": {"name": "r²SCAN", "program": "dft", "known_error": "On metals of V to Ni other than oxides and halides in our tests, it told rightly whether a magnet has a net moment or is an antiferromagnet in 82 of 96, made strong magnets' net moments 14% too large on average, and gave moments to 13 of 22 that have no magnetic order. Its competing phases and elements may have used one too. Put on one zero, their energies agreed within 0.13 meV per atom in nine of ten, but about one magnetic run in fifty ended in another state."}, "notes": ["The moments are spins alone, and a site's is that within a sphere whose radius is about 0.4 of its atom's shortest bond.", "A label such as Fe1 counts that element's sites, in the structure's order.", "Moments that are too large can reverse the polarisation's sign, as they do in iron.", "r²SCAN puts the magnetic metals Cr, Fe and Co too low in energy beside many of their compounds, so one that has been made can seem unstable, most of all where that element is among its competing phases.", "In our tests r²SCAN made most magnetic metals' net moments too large, a few by over half. A weak moment can be several times too large, and even a large one may not be real."], "caution": "Some of these results are doubtful; see the notes after them.", "structure": {"cell": {"a": 11.973, "b": 3.988, "c": 4.891, "beta": 105.83}, "sites": [["Fe", "2a", 0, 0, 0], ["Fe", "4i", 0.2012, 0, 0.7983], ["Co", "2c", 0, 0, 0.5], ["Co", "4i", 0.2001, 0, 0.299], ["Co", "4i", 0.3999, 0, 0.0991], ["Co", "4i", 0.4014, 0, 0.5978]], "relaxed_in": "r²SCAN", "starting_structure": "a calculated one from the Alexandria database"}, "values": {"magnetic_order": "ferromagnetic", "kind_of_order_is_decided_in_this_method": true, "net_moment_μB_per_formula_unit": 21.99, "magnetisation_T": 2.28, "site_moments_μB": {"Fe1": 3.0, "Fe2": 3.01, "Co1": 2.03, "Co2": 1.98, "Co4": 2.08, "Co3": 2.0}, "spin_polarisation_at_fermi_level_percent": -62, "list_of_orders": [{"order": "parallel spins", "energy_meV_per_magnetic_atom": 0}, {"order": "parallel spins on Fe2, Co1, Co2, Co4 and Co3 with Fe1 opposed (1.0 to 3.0 μB on Fe)", "energy_meV_per_magnetic_atom": 173}, {"order": "spins opposed in none of the Co1–Co4 pairs at 2.43 Å, all of the Co3–Fe2 pairs at 2.43 Å, none of the Co3–Fe1 pairs at 2.44 Å and none of the Co2–Fe1 pairs at 2.44 Å", "energy_meV_per_magnetic_atom": 182}, {"order": "spins opposed in all of the Co1–Co4 pairs at 2.43 Å, none of the Co3–Fe2 pairs at 2.43 Å, none of the Co3–Fe1 pairs at 2.44 Å and none of the Co2–Fe1 pairs at 2.44 Å", "energy_meV_per_magnetic_atom": 236}]}, "measured": ["Measured on Co70Fe30 (Im-3m): saturation magnetisation 1.933 T (298 K)."], "ground_state": {"method": "r²SCAN", "program": "dft", "energy_above_hull_meV_per_atom": 17}, "notes_on_the_results": {"notes": ["By their coarse meshes of k-points, the list's energies can be several meV off.", "The polarisation is averaged over about 0.1 eV, and is negative since it favours the minority spin.", "The crystal's relaxation moved far from the starting structure.", "This is the lowest state found from 54 collinear starts. The list's distances and energies, per Fe or Co atom, are from rougher runs with fewer k-points, on the structure relaxed from parallel spins. With the two compared states relaxed and with the full k-points, the best other state lies 161 meV per Fe or Co atom higher. The list leaves out further states, from +227 up."]}}